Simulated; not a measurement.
{"title": "Diffusion of Os through Ni₂Si, by Ni vacancies", "series": ["Guests in Ni₂Si, on the Ni site", "Os in silicides, on a metal's site"], "method": "Plane-wave PAW DFT in our DFT code, in a neutral periodic cell of the ideal crystal, of fixed size, at 0 K, with no zero-point energy or spin–orbit coupling. The learned potential PET-OMat-S 1.0 proposed starting structures, and gives none of the values. r²SCAN relaxed them with quicker settings: a 2×2×2 k-mesh, a smearing of 0.2 eV, coarser grids, larger cores for a host's late metals, and plane waves that fade out around 390 eV. r²SCAN's energies are single points at those structures, on a 7×7×6 mesh (interpolated from a coarser one) with that cutoff at 570 eV and a search for lower electronic and magnetic states, and are extrapolated from a smearing of 0.1 eV to none. PBEsol, RPBE and optB86b-vdW gave single points on the coarse mesh, with spin only where r²SCAN has moments and with those structures stretched to each one's own lattice, and take r²SCAN's correction for the mesh.", "search": "The potential found 46 forms and tried 116 paths between them. r²SCAN then made 36 relaxations, screened the saddles that could matter by single points, and made 15 climbing-image elastic bands, from bent starts. No saddle's vibrations were calculated. The search allows one vacancy, within 4.6 Å of the guest, and at most one host atom on a wrong site, so it leaves out clusters of vacancies. This is diffusion through the perfect lattice, while in a real film grain boundaries are often much faster.", "definitions": "The migration barrier is the highest saddle of the lowest path found on which the guest can travel without end, over the defect's lowest form. The pair has to travel as a whole, so the vacancy must also get round the guest, or leave it and come back. A binding energy is positive where the two attract. The activation energies are the highest saddle over the lone guest on its site, with and without the cost of making the vacancy, and hold at low temperature while few guests are paired. But where a vacancy costs less than the binding energy, most guests on these sites are paired in equilibrium, so the one with equilibrium vacancies counts from the pair, and equals the migration barrier. Clusters aren't allowed for. A guest that prefers another sort of site has to pay that difference too. A removed host atom goes to a reservoir at either of two limits. Each is where the host meets that pure element (face-centred cubic Ni; diamond-cubic Si) or, if that comes first, where the other element's vacancies cost nothing. Each method has its own limits, which are named as in r²SCAN. These are outer bounds, which ignore antisites, the host's other compounds and any that the guest would form. A relaxation volume is by how much the defect would swell the crystal at a fixed shape (which the bulk modulus also assumes), and directions are on the conventional cell's three axes.", "known_errors": "Against measurements, the main method's activation energies with equilibrium vacancies, taken at a pure element's chemical potential or midway between the two and not at these records' narrower limits, were 51% off on average (2.25 eV, and at worst 101% too high, for Mo in MoSi₂) for 10 cases in TiC, ZrC, NbC, NiAl, MoSi₂, TiSi₂, CoSi₂ and TiN, and 9 were too high. That misses our mark for the values. The other functionals erred alike. The cell's size and the search's limits explain a part. The rest, which wasn't tested, is probably that real samples are off stoichiometry, and diffuse by clusters of defects or along boundaries. So diffusion in a real film may be many decades faster. The barrier wasn't checked apart from the other terms. In tests, a final mesh 1.6 times as dense moved 9 barriers by 0.01 eV on average (0.4% of their size, and 0.03 eV at most), and 21 vacancies' formation energies by 0.03 eV on average (1.4% of their size, and 0.13 eV at most). Cells of twice the size moved 14 barriers by 0.09 eV on average (3.0% of their size, and 0.39 eV at most), and 12 vacancies' formation energies by 0.07 eV on average (2.3% of their size, and 0.29 eV at most). VASP in our DFT code's place moved 7 barriers by 0.01 eV on average (0.3% of their size, and 0.02 eV at most), and 4 vacancies' formation energies by 0.01 eV on average (0.3% of their size, and 0.02 eV at most). The search can miss a lower path or form. Of 53 routes that a test searched again, twice as hard and with other potentials, 4 ended with a saddle or a resting form over 0.1 eV lower, and 2 with one that much higher, by up to 23% of the barrier. Binding energies are less sure in proportion. The denser mesh moved 7 of them by 0.03 eV on average (9% of their size, and 0.06 eV at most), and the larger cells moved 10 by 0.04 eV (10%, and 0.14 eV at most).", "host": {"name": "Ni₂Si", "structure": "Co₂Si type", "space_group": "Pnma (62)", "r²SCAN lattice constants, Å": [4.93, 3.698, 7.01], "r²SCAN bulk modulus, GPa": 219, "supercell": "96 sites, at least 10.19 Å from their images", "formation energy, eV per atom": {"r²SCAN": -0.53, "PBEsol": -0.62, "RPBE": -0.51, "optB86b-vdW": -0.54}, "r²SCAN mean Bader charges, e": {"Ni": -0.28, "Si": 0.56}, "r²SCAN chemical potentials, in eV from the pure elements'": {"Ni-rich": {"Ni": 0.0, "Si": -1.58}, "Si-rich": {"Ni": -0.79, "Si": 0.0}}}, "values": {"migration barrier, eV": {"r²SCAN": 1.75, "PBEsol": 1.76, "RPBE": 1.57, "optB86b-vdW": 1.67}, "vacancy's formation energy, eV": {"against pure Ni": {"r²SCAN": 1.15, "PBEsol": 1.26, "RPBE": 1.13, "optB86b-vdW": 1.16}, "Ni-rich": {"r²SCAN": 1.15, "PBEsol": 1.26, "RPBE": 1.13, "optB86b-vdW": 1.16}, "Si-rich": {"r²SCAN": 0.36, "PBEsol": 0.32, "RPBE": 0.36, "optB86b-vdW": 0.36}}, "activation energy with equilibrium vacancies, eV": {"Ni-rich": {"r²SCAN": 2.72, "PBEsol": 2.83, "RPBE": 2.55, "optB86b-vdW": 2.67}, "Si-rich": {"r²SCAN": 1.93, "PBEsol": 1.89, "RPBE": 1.78, "optB86b-vdW": 1.86}}, "binding energy of the lowest pair, eV": {"r²SCAN": 0.18, "PBEsol": 0.18, "RPBE": 0.15, "optB86b-vdW": 0.16}, "activation energy at a fixed concentration of vacancies, eV": {"r²SCAN": 1.57, "PBEsol": 1.57, "RPBE": 1.42, "optB86b-vdW": 1.5}, "the path's highest hop that moves the guest": {"in which": "the guest moves 2.47 Å", "its top over the lowest pair, eV": {"r²SCAN": 1.75, "PBEsol": 1.76, "RPBE": 1.57, "optB86b-vdW": 1.67}}, "directions": "That barrier is for travel along [0 1 0] or any equivalent. A vacancy that goes further than 4.6 Å from the guest wasn't tried, and might open more directions at that barrier.", "migration barrier within the (1 0 0) plane or any equivalent (an upper bound), eV": {"r²SCAN": 2.57, "PBEsol": 2.44, "RPBE": 2.3, "optB86b-vdW": 2.4}, "migration barrier in all three dimensions (an upper bound), eV": {"r²SCAN": 2.91, "PBEsol": 2.94, "RPBE": 2.61, "optB86b-vdW": 2.74}, "agreement": "r²SCAN, PBEsol, RPBE and optB86b-vdW put the migration barrier from 1.57 to 1.76 eV, a spread of 11% of r²SCAN's value."}, "rates": {"about": "Each is log₁₀ of a rate in s⁻¹, as ν exp(−E/kT) with that functional's energy. ν is 2.5 THz, the frequency in a sine-shaped well of the limiting hop's r²SCAN height, length and mass. That leaves out the entropy and the number of equivalent hops, which can add two or more decades, and an error of 0.1 eV is 0.75 decades at 400 °C.", "one pair's passages over the highest saddle": {"100 °C": {"r²SCAN": -11.3, "PBEsol": -11.3, "RPBE": -8.8, "optB86b-vdW": -10.2}, "400 °C": {"r²SCAN": -0.7, "PBEsol": -0.7, "RPBE": 0.6, "optB86b-vdW": -0.1}, "800 °C": {"r²SCAN": 4.2, "PBEsol": 4.2, "RPBE": 5.0, "optB86b-vdW": 4.6}}}, "the lowest form, in r²SCAN": {"form": "The guest is on a site of Ni, 0.07 Å from its centre. Empty site: Ni (2.5 Å from the guest).", "guest's nearest atoms' distances, Å": {"Si": [2.42, 2.42, 2.44, 2.47, 2.47, 3.14], "Ni": [2.57, 2.6, 2.61, 2.61, 2.71, 2.71, 2.74]}, "guest's Bader charge, e": -1.02, "guest's Bader volume, Å³": 17.4, "guest's moment, μB": 0.0, "relaxation volume, Å³": 0.0, "atoms around the guest (x y z from it, Å)": "Si -1.37 1.87 -0.69; Si -1.37 -1.87 -0.69; Si 0.84 0.00 -2.29; Si 1.18 1.76 1.28; Si 1.18 -1.76 1.28; Ni 2.52 0.00 0.53; Ni -2.53 0.00 0.62; Ni 1.46 1.88 -1.07; Ni 1.46 -1.88 -1.07; Ni -1.12 1.89 1.59; Ni -1.12 -1.89 1.59; Ni -1.95 0.00 -1.92; Si -1.46 0.00 2.78; Ni -0.46 -1.84 -2.92; Ni -0.46 1.84 -2.92"}, "the highest saddle, in r²SCAN": {"on a hop in which": "the guest moves 2.47 Å", "guest's nearest atoms' distances, Å": {"Si": [2.3, 2.32, 2.33, 2.57, 2.98], "Ni": [2.56, 2.76, 2.8, 2.83, 2.87, 2.88]}, "guest's Bader charge, e": -1.3, "guest's Bader volume, Å³": 19.4, "guest's moment, μB": 0.0, "relaxation volume, Å³": 2.0, "atoms around the guest (x y z from it, Å)": "Si 0.16 -1.11 -2.00; Si -2.13 0.92 -0.11; Si 0.76 0.93 1.99; Ni 1.86 -1.19 1.29; Si 2.43 0.85 -0.08; Ni -1.13 0.83 -2.38; Ni -0.67 2.66 0.54; Ni -1.65 0.85 2.14; Ni 2.33 -1.04 -1.30; Ni 0.65 -2.77 -0.47; Si 0.17 2.52 -1.58; Ni -2.49 -1.00 -1.34; Ni -0.07 -0.99 2.95; Ni 1.34 0.84 -2.86; Si -1.83 -2.78 -0.10; Si 0.44 -2.88 1.81; Ni -3.10 -1.00 1.12"}, "path": {"about": "Energies here are r²SCAN's with the quicker settings, over form A, which is the lowest with the final ones. These hops can be repeated without end, and each round advances the guest by 3.7 Å along [0 1 0] on average.", "forms": {"A": {"energy, eV": 0.0, "form": "The guest is on a site of Ni, 0.07 Å from its centre. Empty site: Ni (2.5 Å from the guest)."}, "B": {"energy, eV": 0.22, "form": "The guest is on a site of Ni, 0.06 Å from its centre. Empty site: Ni (4.5 Å from the guest)."}, "C": {"energy, eV": 0.2, "form": "The guest is on a site of Ni, 0.04 Å from its centre. Empty site: Ni (4.5 Å from the guest)."}, "D": {"energy, eV": 0.17, "form": "The guest is on a site of Ni, 0.06 Å from its centre. Empty site: Ni (3.7 Å from the guest)."}, "E": {"energy, eV": 0.2, "form": "The guest is on a site of Ni, 0.08 Å from its centre. Empty site: Ni (2.5 Å from the guest)."}, "F": {"energy, eV": 0.35, "form": "The guest is on a site of Ni, 0.04 Å from its centre. Empty site: Ni (2.5 Å from the guest)."}, "G": {"energy, eV": 0.27, "form": "The guest is on a site of Ni, 0.02 Å from its centre. Empty site: Ni (3.7 Å from the guest)."}, "H": {"energy, eV": 0.35, "form": "The guest is on a site of Ni, 0.02 Å from its centre. Empty site: Ni (4.5 Å from the guest)."}, "I": {"energy, eV": 0.27, "form": "The guest is on a site of Ni, 0.02 Å from its centre. Empty site: Ni (4.0 Å from the guest)."}, "J": {"energy, eV": 0.11, "form": "The guest is on a site of Ni, 0.07 Å from its centre. Empty site: Ni (2.5 Å from the guest)."}}, "hops": [{"from": "A", "to": "B", "in which": "an atom of Ni moves 2.47 Å", "top, eV": 1.12}, {"from": "B", "to": "C", "in which": "an atom of Ni moves 2.5 Å", "top, eV": 1.12}, {"from": "C", "to": "D", "in which": "an atom of Ni moves 2.37 Å", "top, eV": 1.27}, {"from": "D", "to": "E", "in which": "an atom of Ni moves 2.57 Å", "top, eV": 1.03}, {"from": "E", "to": "F", "in which": "the guest moves 2.47 Å", "top, eV": 1.69}, {"from": "F", "to": "G", "in which": "an atom of Ni moves 2.53 Å", "top, eV": 1.21}, {"from": "G", "to": "H", "in which": "an atom of Ni moves 2.36 Å", "top, eV": 1.46}, {"from": "H", "to": "I", "in which": "an atom of Ni moves 2.51 Å", "top, eV": 1.29}, {"from": "I", "to": "J", "in which": "an atom of Ni moves 2.51 Å", "top, eV": 1.08}, {"from": "J", "to": "I", "in which": "an atom of Ni moves 2.51 Å", "top, eV": 1.08}, {"from": "I", "to": "H", "in which": "an atom of Ni moves 2.51 Å", "top, eV": 1.29}, {"from": "H", "to": "G", "in which": "an atom of Ni moves 2.36 Å", "top, eV": 1.46}, {"from": "G", "to": "F", "in which": "an atom of Ni moves 2.53 Å", "top, eV": 1.21}, {"from": "F", "to": "E", "in which": "the guest moves 2.47 Å", "top, eV": 1.69}, {"from": "E", "to": "D", "in which": "an atom of Ni moves 2.57 Å", "top, eV": 1.03}, {"from": "D", "to": "C", "in which": "an atom of Ni moves 2.37 Å", "top, eV": 1.27}, {"from": "C", "to": "B", "in which": "an atom of Ni moves 2.5 Å", "top, eV": 1.12}, {"from": "B", "to": "A", "in which": "an atom of Ni moves 2.47 Å", "top, eV": 1.12}]}, "run_times": ["r²SCAN relaxation of the perfect supercell, in our DFT code (96 atoms): 31 s on 16 vCPUs (AMD EPYC).", "r²SCAN single points at the full cutoff, on the fine mesh with a search for lower electronic states, and on the coarse mesh, in our DFT code, 9 runs (95 to 96 atoms): 31 to 43 s each on one H100.", "single points in PBEsol, RPBE, optB86b-vdW, in our DFT code, 4 runs (95 to 96 atoms): 9 to 32 s each on one H100.", "relaxations of a reference crystal or molecule in each functional, in our DFT code, 8 runs (1 to 12 atoms): 11 to 124 s each on 8 vCPUs (AMD EPYC, AMD EPYC 9755, Intel Xeon 6975P-C).", "a search for forms and paths with the learned potential PET-OMat-S 1.0, which only proposes structures (95 atoms): 507 s on 8 vCPUs (AMD EPYC).", "a stretch of the search for the lowest path, which is many r²SCAN relaxations and elastic bands, in our DFT code (95 atoms): 240 s on one H100.", "a search for single sites' forms with the learned potential PET-OMat-S 1.0, which only proposes structures, 2 runs (95 to 96 atoms): 52 to 501 s each on 4 vCPUs (AMD EPYC, Intel Xeon).", "r²SCAN relaxations of one site, in our DFT code, 2 runs (95 to 96 atoms): 163 to 171 s each on 8 vCPUs (AMD EPYC, AMD EPYC 9755)."]}